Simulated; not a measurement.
{"formula": "Bi4V2O11", "space_group": "Cm", "property": "Bader charges", "method": {"name": "r²SCAN, with Bader's analysis of the density", "program": "our DFT code", "known_error": "In our tests on over 100 crystals, our DFT code's and VASP's mean charges of an element differed by 0.01 e in the median, and by about 0.3 e at most, in perchlorates, where our DFT code's match a calculation with all the electrons."}, "notes": ["Sites are numbered by element in the order of the structure's list, and are given only where an element's atoms differ by 0.05 e or more.", "A Bader charge is not an oxidation state: in a salt it's usually smaller, and in an alloy it also counts how the atoms share the space.", "Our own script averages the atoms' charges, and gives any maximum of the density on a bond between two like atoms of a non-metal or metalloid to those atoms.", "The values leave out spin–orbit coupling.", "The remaining notes are on the crystal's structure and ground state.", "With spin–orbit coupling a gap in r²SCAN is usually too narrow, so it needn't be nearer the real one than the gap without."], "caution": "The crystal's structure or ground state is in some doubt; see the notes after the results.", "structure": {"cell": {"a": 5.678, "b": 15.163, "c": 5.628, "beta": 92.18}, "sites": [["Bi", "4b", 0, 0.1612, 0], ["Bi", "4b", 0.0706, 0.3238, 0.4775], ["V", "2a", 0.0725, 0, 0.5126], ["V", "2a", 0.5022, 0, 0.9423], ["O", "2a", 0.2796, 0, 0.1191], ["O", "2a", 0.3732, 0, 0.6434], ["O", "2a", 0.9184, 0, 0.7548], ["O", "4b", 0.1319, 0.3988, -0.0022], ["O", "4b", 0.3006, 0.2472, 0.2248], ["O", "4b", 0.3201, 0.2502, 0.7073], ["O", "4b", 0.4913, 0.4023, 0.3819]], "relaxed_in": "r²SCAN", "starting_structure": "a calculated one from the Alexandria database"}, "values": {"mean_charges_e": {"Bi": 2.0, "V": 2.26, "O": -1.14}, "charges_of_unlike_sites_e": {"Bi1": 2.03, "Bi2": 1.96, "O1": -0.98, "O2": -1.16, "O3": -1.0, "O4": -1.11, "O5": -1.22, "O6": -1.24, "O7": -1.1}, "mean_basin_volumes_Å3": {"Bi": 18.7, "V": 7.3, "O": 13.9}}, "ground_state": {"method": "r²SCAN", "program": "our DFT code", "energy_above_hull_meV_per_atom": 11, "magnetic_order": "none"}, "notes_on_the_results": {"notes": ["The remaining notes are on the crystal's structure and ground state.", "The crystal's relaxation moved far from the starting structure.", "The crystal lies 11 meV per atom above another structure of this formula, one from the Materials Project in space group P2_1/c.", "By learned potentials' estimate, a mixture with Bi₃VO₇ (from OQMD, space group P-1), which is large and not calculated here, lies about 10 meV per atom below the lowest calculated mixture of competing phases. That is too little for an estimate to count, so the energy above the hull may be too low. The estimate rests on a structure that a learned potential relaxed, and DFT didn't.", "Without spin–orbit coupling, a wide gap in r²SCAN of an oxide of Bi is typically within about 10% of the measured edge of absorption."]}, "run_times": {"this_property": ["Our DFT code, r²SCAN single point with Bader charges (17 atoms, 192 k-points): 26 s on 16 vCPUs (AMD EPYC)."]}}